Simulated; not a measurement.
{"formula": "TaFeIrAl", "space_group": "F-43m", "property": "orbital make-up of the electronic states", "method": {"name": "r²SCAN, with Löwdin's projections of the states", "program": "our DFT code", "known_error": "In our tests on 61 crystals, our DFT code and VASP agreed within 0.05 eV on a centre and 1 point on a share nine times in ten, but another choice of orbitals often changes a share by 10 to 60% of itself, and typically moves a centre by 0.1 eV, or by 0.3 for an early metal's d and 0.7 for a metal's p."}, "notes": ["Our DFT code projects the states on free atoms' orbitals, made orthogonal by Löwdin's method, and our own script averages over energy, so counts and shares are approximate.", "A shell's centre is the mean energy of the middle 80% of its filled states, over all its element's atoms, and its marks are the means around their 10% and 90% points. Its count includes its share of the bonds, so a formally empty shell has one too.", "Energies are from the Fermi level, and states are counted down to −12 eV, or −17 for Ta 5d and Al 3p. A shell may have gaps between its marks, so its centre is a mean and needn't be a level. Weight in a distant band can pull a mark far out, and the centre too.", "Densities of states are of both spins, and are converged to about 5%, except beside narrow peaks and in dips. Those at the Fermi level are averaged over about 0.1 eV, so beside a steep edge they take in its tail.", "The rest of the states lies in shells that aren't named, such as most elements' outer s, or in no orbital, as between the atoms. Most metals' empty p shells aren't projected on, so their neighbours' counts and shares take in part of that weight.", "These states are calculated without spin–orbit coupling, which would split Ir 5d and Ta 5d.", "The remaining notes are on the crystal's structure and ground state.", "r²SCAN can give a metal moments that are too large, or that the real one lacks, and can choose the wrong order."], "caution": "The crystal's structure or ground state is in some doubt; see the notes after the results.", "values": {"filled_shells": {"Ta 5d": {"electrons_per_atom": 3.9, "centre_eV": -3.55, "lower_mark_eV": -6.3, "upper_mark_eV": -1.2}, "Fe 3d": {"electrons_per_atom": 6.9, "centre_eV": -1.9, "lower_mark_eV": -4.2, "upper_mark_eV": -0.6}, "Ir 5d": {"electrons_per_atom": 8.0, "centre_eV": -4.05, "lower_mark_eV": -5.8, "upper_mark_eV": -1.7}, "Al 3p": {"electrons_per_atom": 2.5, "centre_eV": -4.16, "lower_mark_eV": -7.1, "upper_mark_eV": -1.3}}, "states_at_the_fermi_level_per_eV_per_atom": 0.28, "mean_states_per_eV_per_atom_in_ranges_from_the_fermi_level": {"−1.5 to 0 eV": 0.77, "−0.3 to 0 eV": 0.29, "0 to 0.3 eV": 0.32, "0 to 1.5 eV": 0.39}, "shares_at_the_fermi_level_percent": {"Fe 3d": 38, "Ir 5d": 20, "Ta 5d": 20, "Al 3p": 13, "the rest": 9}, "states_at_the_fermi_level_per_eV_per_atom_of_its_element": {"Ta 5d": 0.22, "Fe 3d": 0.42, "Ir 5d": 0.22, "Al 3p": 0.14}}, "structure": {"cell": {"a": 6.111}, "sites": [["Ta", "4a", 0, 0, 0], ["Fe", "4c", 0.25, 0.25, 0.25], ["Ir", "4d", 0.75, 0.75, 0.75], ["Al", "4b", 0.5, 0.5, 0.5]], "relaxed_in": "r²SCAN", "starting_structure": "a calculated one from the Open Quantum Materials Database"}, "ground_state": {"method": "r²SCAN", "program": "our DFT code", "energy_above_hull_meV_per_atom": 0, "magnetic_order": "antiferromagnetic"}, "notes_on_the_results": {"notes": ["Within 1.5 eV of the Fermi level the density of states, per eV and atom and averaged over about 0.1 eV, is highest (1.15) at −1.00 eV. Within 1.5 eV of the Fermi level it is lowest (0.24) at +0.75 eV.", "The remaining notes are on the crystal's structure and ground state.", "In its magnetic order, a distortion strains the crystal by up to 0.4%, which is averaged out in the structure that is given."]}, "run_times": {"this_property": ["Our DFT code, r²SCAN single point with density of states (8 atoms, 384 k-points, 2,475-point k-mesh for the density of states, spin-polarised): 36 s on 16 vCPUs (AMD EPYC)."]}}